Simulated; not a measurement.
{"formula": "Mg3Cu8In", "space_group": "P3m1", "property": "plasma frequency and Fermi velocity", "method": {"name": "r²SCAN", "program": "The DFT code and BoltzTraP2 26.3.1", "known_error": "In our tests on 28 metals, its plasma frequencies missed the measured ones by 13% in the median and were mostly too high, most of all in the magnets Fe and FeSn, at 1.7 and 2.6 times the measured."}, "notes": ["BoltzTraP2 interpolated the bands from 2555 irreducible k-points. The sums over the Fermi surface are at 300 K, without spin–orbit coupling. The plasma frequency is Drude's, unscreened. All electrons are taken to have one mean free path λ, which isn't calculated. Correlations that make electrons heavier are left out."], "values": {"plasma_frequency_eV": 5.38, "rms_fermi_velocity_1e5_m_per_s": 7.07, "resistivity_times_mean_free_path_1e-16_ohm_m2": 13.1, "lowest_plasma_frequency_eV": 4.32, "highest_plasma_frequency_eV": 5.84, "resistivity_times_mean_free_path_along_best_axis_1e-16_ohm_m2": 11.5, "resistivity_times_mean_free_path_along_worst_axis_1e-16_ohm_m2": 17.8}, "structure": {"cell": {"a": 4.94, "c": 8.01}, "sites": [["Mg", "1a", 0, 0, 0], ["Mg", "1a", 0, 0, 0.3775], ["Mg", "1b", "1/3", "2/3", 0.5012], ["Cu", "1c", "2/3", "1/3", 0.4356], ["Cu", "1c", "2/3", "1/3", 0.9392], ["Cu", "3d", 0.4975, 0.5025, 0.1893], ["Cu", "3d", 0.8355, 0.1645, 0.686], ["In", "1b", "1/3", "2/3", 0.8756]], "relaxed_in": "r²SCAN", "starting_structure": "a calculated one from the Alexandria database"}, "ground_state": {"method": "r²SCAN", "program": "dft", "energy_above_hull_meV_per_atom": 3, "magnetic_order": "none"}, "notes_on_the_results": {"notes": ["The plasma frequency is 5.84 eV in the ab plane and 4.32 along c, with a root mean square of 5.38. On their own k-mesh, these sums have 0.31 states per eV and atom at the Fermi level.", "The resistivity times λ is 11.5 × 10⁻¹⁶ Ω m² in the ab plane and 17.8 along c, with a harmonic mean of 13.1."]}, "run_times": {"this_property": ["r²SCAN single point with band energies (12 atoms, 320 k-points, bands at 54 k-points): 59 s on 4 vCPUs (Intel Xeon).", "r²SCAN single point with band energies, 11 runs (12 atoms, 320 k-points): from 20 s (bands at 320 k-points) to 74 s (bands at 851 k-points) on 16 vCPUs, summing to 8.2 min.", "BoltzTraP2, band interpolation and Boltzmann transport, 5 runs (12 atoms, 8 bands): from 16 s (348 irreducible k-points) to 78 s (2,555 irreducible k-points) on 4 vCPUs (AMD EPYC), summing to 2.7 min.", "Together these used 2.4 vCPU-hours."]}}